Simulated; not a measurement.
{"formula": "Ca2SiO4", "space_group": "P2_1/c", "property": "electric field gradients and quadrupole couplings", "method": {"name": "r²SCAN", "program": "dft", "known_error": "In our tests on 74 crystals, 83 quadrupole couplings of various elements lay typically 10% from the measured ones, and within 25% four times in five, though small ones can be far off."}, "notes": ["The gradients are for atoms at rest. Vzz is the tensor's principal value of largest size. A coupling is the size of eQVzz/h, for the isotope's tabulated quadrupole moment Q (Stone, IAEA, INDC(NDS)-0833, 2021). A site's number counts its element's sites in the structure's order.", "The remaining notes are on the crystal's structure and ground state.", "A crystal with this formula and space group has been made, but this one began from another, predicted structure, and needn't have the same arrangement of atoms.", "The gap in r²SCAN is typically 20 to 30% too narrow, by our tests."], "caution": "Some of these results are doubtful; see the notes after them.", "values": {"sites": {"Ca1": {"Vzz_1e21_V_per_m2": 2.3, "asymmetry": 0.62, "isotope": "43Ca", "quadrupole_coupling_size_MHz": 2.27, "highest_NQR_line_MHz": 0.466}, "Ca2": {"Vzz_1e21_V_per_m2": -2.2, "asymmetry": 0.89, "isotope": "43Ca", "quadrupole_coupling_size_MHz": 2.17, "highest_NQR_line_MHz": 0.426}, "Si": {"Vzz_1e21_V_per_m2": 1.29, "asymmetry": 0.49}, "O1": {"Vzz_1e21_V_per_m2": 3.73, "asymmetry": 0.26, "Vzz_axis": "towards a neighbouring Si", "isotope": "17O", "quadrupole_coupling_size_MHz": 2.31, "highest_NQR_line_MHz": 0.684}, "O2": {"Vzz_1e21_V_per_m2": 3.22, "asymmetry": 0.59, "Vzz_axis": "towards a neighbouring Si", "isotope": "17O", "quadrupole_coupling_size_MHz": 2.0, "highest_NQR_line_MHz": 0.566}, "O3": {"Vzz_1e21_V_per_m2": 3.73, "asymmetry": 0.32, "Vzz_axis": "towards a neighbouring Si", "isotope": "17O", "quadrupole_coupling_size_MHz": 2.31, "highest_NQR_line_MHz": 0.679}, "O4": {"Vzz_1e21_V_per_m2": 3.89, "asymmetry": 0.09, "Vzz_axis": "towards a neighbouring Si", "isotope": "17O", "quadrupole_coupling_size_MHz": 2.41, "highest_NQR_line_MHz": 0.721}}}, "structure": {"cell": {"a": 5.721, "b": 8.221, "c": 9.109, "beta": 118.4}, "sites": [["Ca", "4e", 0.0832, 0.1573, 0.3729], ["Ca", "4e", 0.3524, 0.0124, 0.1357], ["Si", "4e", 0.2573, 0.694, 0.9625], ["O", "4e", 0.0152, 0.6802, 0.4344], ["O", "4e", 0.1691, 0.6037, 0.7863], ["O", "4e", 0.2877, 0.5611, 0.1034], ["O", "4e", 0.4759, 0.1936, 0.9771]], "relaxed_in": "r²SCAN", "starting_structure": "a calculated one from the Materials Project"}, "ground_state": {"method": "r²SCAN", "program": "dft", "energy_above_hull_meV_per_atom": 7, "magnetic_order": "none"}, "notes_on_the_results": {"notes": ["By Löwdin's projections, O1's p orbital along the axis of Vzz holds 1.65 electrons, and the two across it 1.75 each on average; O3's p orbital along the axis of Vzz holds 1.65 electrons, and the two across it 1.75 each on average; O4's p orbital along the axis of Vzz holds 1.65 electrons, and the two across it 1.75 each on average. These counts move charge from anions to cations, so they compare only between sites with like neighbours, and to about 0.03 electron. In our tests an imbalance of under 0.2 electron followed the gradient poorly.", "Where the asymmetry is near 1, Vzz's sign and axis say little.", "The remaining notes are on the crystal's structure and ground state.", "The crystal lies 7 meV per atom above another structure of this formula, a measured one (COD 9014595) in space group Pnma."]}, "run_times": {"this_property": ["r²SCAN single point with electric field gradients (28 atoms, 112 k-points): 11 s on 16 vCPUs (AMD EPYC).", "r²SCAN single point (28 atoms, 112 k-points): 19 s on 16 vCPUs (AMD EPYC).", "Together these used 8.0 vCPU-minutes."]}}